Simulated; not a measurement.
{"formula": "MgInAlTe4", "space_group": "I-4", "property": "band gap", "method": {"name": "HSE06, without phonons or spin–orbit coupling, but for the values that name the coupling", "program": "dft", "known_error": "In our tests on 150 semiconductors to which it gave 1 to 4 eV, HSE06 missed the measured gap by 0.3 eV on average, and was up to about 1 eV too narrow in ionic ones."}, "notes": ["The change that spin–orbit coupling makes to the gap is from HSE06 made self-consistent with it.", "In our tests on 16 gaps under 4 eV, HSE06 with the coupling was 0.2 eV narrower than measured on average, and it can be 1 eV narrower in an ionic crystal.", "Coordinates of k are in the reciprocal axes of the conventional cell."], "values": {"band_gap_eV": 2.18, "gap_type": "indirect", "valence_top_at": "Γ", "conduction_bottom_at": "zone-boundary point k = (0, 0, 1)", "least_direct_gap_eV": 2.38, "least_direct_gap_at": "Γ", "band_gap_with_spin_orbit_eV": 1.9, "least_direct_gap_with_spin_orbit_eV": 2.08}, "structure": {"cell": {"a": 6.198, "c": 12.212}, "sites": [["Mg", "2a", 0, 0, 0], ["In", "2c", 0, 0.5, 0.25], ["Al", "2b", 0, 0, 0.5], ["Te", "8g", 0.2144, 0.2608, 0.6303]], "relaxed_in": "r²SCAN+rVV10", "starting_structure": "a calculated one, made by putting other elements into a structure from the Materials Project or the Crystallography Open Database and relaxing it with the learned potential PET-OMat"}, "ground_state": {"method": "r²SCAN+rVV10", "program": "dft", "energy_above_hull_meV_per_atom": 0, "band_gap_eV": 1.75, "band_gap_with_spin_orbit_eV": 1.51, "magnetic_order": "none"}, "run_times": {"this_property": ["HSE06 single point with band energies (7 atoms, 4×4×4 k-mesh, bands at 2 k-points): 32 s on 16 vCPUs (AMD EPYC).", "HSE06 single point (7 atoms, 16 k-points): 9 s on 16 vCPUs (AMD EPYC).", "HSE06+SOC single point (7 atoms, 16 k-points): 35 s on 16 vCPUs (AMD EPYC).", "Together these used 20 vCPU-minutes."]}}